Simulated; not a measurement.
{"formula": "SrPtSn2Si", "space_group": "I4mm", "property": "Bader charges", "method": {"name": "r²SCAN, with Bader's analysis of the density", "program": "our DFT code", "known_error": "In our tests on over 100 crystals, our DFT code's and VASP's mean charges of an element differed by 0.01 e in the median, and by about 0.3 e at most, in perchlorates, where our DFT code's match a calculation with all the electrons."}, "notes": ["A Bader charge is not an oxidation state: in a salt it's usually smaller, and in an alloy it also counts how the atoms share the space.", "Our own script averages the atoms' charges, and gives any maximum of the density on a bond between two like atoms of a non-metal or metalloid to those atoms.", "Electrons between the atoms, as in an electride, count as an atom's unless the density has a maximum there.", "The values leave out spin–orbit coupling.", "The remaining notes are on the crystal's structure and ground state.", "r²SCAN puts grey tin, the reference for Sn, about 0.1 eV per atom too far below white tin, the metal (against the real difference in Mehl et al., arXiv:2010.07168). So a metal's formation energy can be about 0.1 eV too high for each Sn atom, as our fit to measured intermetallics also finds, with a wide scatter. That changes its energy above the hull only where elemental Sn is a competing phase."], "values": {"mean_charges_e": {"Sr": 1.42, "Pt": -1.62, "Sn": 0.17, "Si": -0.14}, "mean_basin_volumes_Å3": {"Sr": 19.3, "Pt": 28.6, "Sn": 24.0, "Si": 21.1}}, "structure": {"cell": {"a": 4.674, "c": 10.711}, "sites": [["Sr", "2a", 0, 0, 0], ["Pt", "2a", 0, 0, 0.3702], ["Sn", "4b", 0, 0.5, 0.2431], ["Si", "2a", 0, 0, 0.5867]], "relaxed_in": "r²SCAN", "starting_structure": "a calculated one from the Open Quantum Materials Database"}, "ground_state": {"method": "r²SCAN", "program": "our DFT code", "energy_above_hull_meV_per_atom": 44, "magnetic_order": "none"}, "run_times": {"this_property": ["Our DFT code, r²SCAN single point with Bader charges (5 atoms, 864 k-points): 20 s on 4 vCPUs (AMD EPYC)."]}}